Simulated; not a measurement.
{"formula": "MnSn2", "space_group": "I4/mcm", "property": "relaxed structure and formation energy", "method": {"name": "r²SCAN", "program": "dft", "known_error": "On magnetic metals in our tests, it missed measured formation enthalpies by 0.08 eV per atom and volumes by 2% on average. Its competing phases and elements may have used any of our builds. Put on one zero, their energies agreed within 0.13 meV per atom in nine of ten, but about one magnetic run in fifty ended in another state."}, "notes": ["A learned potential took the relaxation's first steps, and DFT finished it. No distortion of lower symmetry was looked for, except any that an order of spins or orbitals brings, so the crystal may be unstable against one.", "The values with spin–orbit coupling rest on a further run, with no atom moved and the spins started along c. All the others leave it out.", "The hull is built from a list of measured and predicted phases of these elements, in the same method. Most of those were relaxed by a learned potential and then loosely by DFT, which in a few left the potential's cell as it was.", "In our tests the cohesive energies of 22 transition metals missed by 0.4 eV per atom on average, and a compound carries its elements' errors in proportion.", "The states at the Fermi level are averaged over about 0.1 eV.", "A label such as Mn1 counts that element's sites, in the structure's order.", "A crystal with this formula and space group has been made, but this one began from another, predicted structure, and needn't have the same arrangement of atoms.", "r²SCAN puts grey tin, the reference for Sn, about 0.1 eV per atom too far below white tin, the metal (against the real difference in Mehl et al., arXiv:2010.07168). So a metal's formation energy can be about 0.1 eV too high for each Sn atom, as our fit to measured intermetallics also finds, with a wide scatter. That changes its energy above the hull only where elemental Sn is a competing phase.", "r²SCAN can give a metal moments that are too large, or that the real one lacks, and can choose the wrong order.", "r²SCAN's large moments on Mn made several metals' volumes over 5% too large in our tests."], "caution": "Some of these results are doubtful; see the notes after them.", "values": {"formation_energy_eV_per_atom": 0.028, "energy_above_hull_meV_per_atom": 62, "cohesive_energy_eV_per_atom": 3.22, "band_gap_eV": 0.0, "states_at_fermi_level_per_eV_per_atom": 0.43, "unenhanced_sommerfeld_coefficient_mJ_per_K2_per_mol_of_atoms": 1.02, "density_g_per_cm3": 7.47, "volume_Å3_per_atom": 21.66, "magnetic_order": "antiferromagnetic", "kind_of_order_is_decided_in_this_method": true, "net_moment_μB_per_formula_unit": 0.0, "formation_energy_with_spin_orbit_eV_per_atom": 0.03, "band_gap_with_spin_orbit_eV": 0.0, "states_at_fermi_level_with_spin_orbit_per_eV_per_atom": 0.44, "dimensions_of_bonding": 3, "is_polar": false, "nearest_neighbours_Å": {"Mn–Sn": 2.87, "Mn–Mn": 2.89}, "neighbours": {"Mn1": "8 Sn at 2.87 Å and 2 Mn at 2.89 Å", "Mn2": "2 Mn at 2.89 Å and 8 Sn at 2.94 Å", "Sn": "4 Mn (2 at 2.87 and 2 at 2.94 Å) and 9 Sn at 3.04 to 3.56 Å"}, "lowest_mixture_of_other_formulas": [{"formula": "Mn3Sn2", "space_group": "Pnma", "share_of_atoms": 0.556, "formation_energy_eV_per_atom": -0.062, "structure_is_from": "the Materials Project"}, {"formula": "Sn", "share_of_atoms": 0.444}], "energy_above_that_mixture_meV_per_atom": 62}, "measured": ["Measured on MnSn2 (tetragonal, I4/mcm): formation enthalpy -27.4 kJ/mol, or -0.0947 eV/atom (298 K)."], "structure": {"cell": {"a": 6.701, "c": 11.579}, "sites": [["Mn", "4a", 0, 0, 0.25], ["Mn", "4c", 0, 0, 0], ["Sn", "16l", 0.1612, 0.6612, 0.1311]], "relaxed_in": "r²SCAN", "before_relaxation": {"source": "a calculated one from the Alexandria database", "space_group": "I4/mcm", "cell": {"a": 6.592, "c": 11.249}, "sites": [["Mn", "4a", 0, 0, 0.25], ["Mn", "4c", 0, 0, 0], ["Sn", "16l", 0.1626, 0.6626, 0.1337]]}}, "notes_on_the_results": {"notes": ["The formation energy is relative to antiferromagnetic δ-Mn (lower in r²SCAN than its usual form) and grey Sn.", "Another structure of this formula, a measured one (COD 2207460) in space group I4/mcm too but with its atoms arranged differently, lies 12 meV per atom below the crystal. That structure has a formation energy of 0.015 eV per atom and 21.1 Å³ per atom, and is listed with 6 atoms in its primitive cell. On its own mesh of k-points, that structure's gap is zero in r²SCAN.", "In its magnetic order, a distortion shifts atoms by up to 0.03 Å, which is averaged out in the structure that is given."]}, "run_times": {"relaxation_and_ground_state": ["The learned potential PET-OMat, first guess at the structure, which DFT may not use (12 atoms): 10 s on 4 vCPUs (Intel Xeon).", "r²SCAN single point, 6 runs (12 atoms, spin-polarised): from 12 s (36 k-points) to 35 s (200 k-points, light settings) on 4 vCPUs, summing to 2.7 min.", "r²SCAN single point, 12 runs (spin-polarised): from 7 s (12 atoms, 200 k-points, light settings) to 41 s (24 atoms, 216 k-points) on 16 vCPUs, summing to 3.7 min.", "r²SCAN relaxation, 6 runs (spin-polarised): from 11 s (12 atoms, 144 k-points, 4 steps) to 30 s (24 atoms, 72 k-points, 6 steps) on 16 vCPUs (AMD EPYC), summing to 2.0 min.", "r²SCAN single point with band energies (12 atoms, 432 k-points, bands at 126 k-points, spin-polarised): 50 s on 16 vCPUs (AMD EPYC).", "r²SCAN single point with density of states (12 atoms, 75 k-points, 600-point k-mesh for the density of states, spin-polarised): 22 s on 16 vCPUs (AMD EPYC).", "r²SCAN+SOC single point with density of states (12 atoms, 75 k-points, 600-point k-mesh for the density of states): 56 s on 16 vCPUs (AMD EPYC).", "Together these used 2.3 vCPU-hours."]}}